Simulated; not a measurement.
{"formula": "C14H14BrNO5", "space_group": "P2_1", "property": "spin–orbit splittings at the band edges", "method": {"name": "r²SCAN with spin–orbit coupling", "program": "dft", "known_error": "In our tests on 11 semiconductors with no atom heavier than tellurium, r²SCAN's split-off energies were typically 5% under the measured ones (in Carrier and Wei, arXiv:cond-mat/0403409), while its gaps are usually too narrow, and its spin splittings have had only one test against measurement (Sakano et al., arXiv:1205.3005)."}, "notes": ["The bands, and so the gap, were made self-consistent with spin–orbit coupling, with no atom moved.", "Coordinates of k are in the reciprocal axes of the conventional cell."], "caution": "The crystal's structure or ground state is in some doubt; see the notes after the results.", "values": {"r²SCAN_gap_without_the_coupling_eV": 1.99, "r²SCAN_gap_with_the_coupling_eV": 1.99, "valence_top_at": "zone-boundary point k = (0.5, 0, 0)", "conduction_bottom_at": "Γ", "valence_spin_splitting_meV": 0, "valence_spin_splitting_coefficient_α_eV_Å": "under 0.05", "conduction_spin_splitting_meV": 0, "conduction_spin_splitting_coefficient_α_eV_Å": "under 0.05"}, "structure": {"cell": {"a": 9.898, "b": 6.979, "c": 11.004, "beta": 116.38}, "sites": [["C", "2a", 0.0278, 0.0076, 0.2161], ["C", "2a", 0.0193, 0.5814, 0.5938], ["C", "2a", 0.0477, 0.5, 0.0549], ["C", "2a", 0.1031, 0.9866, 0.0381], ["C", "2a", 0.1238, 0.5135, 0.8762], ["C", "2a", 0.1411, 0.9925, 0.1754], ["C", "2a", 0.1611, 0.513, 0.0141], ["C", "2a", 0.1722, 0.6537, 0.6938], ["C", "2a", 0.2383, 0.5276, 0.8217], ["C", "2a", 0.2776, 0.3315, 0.7823], ["C", "2a", 0.2804, 0.6722, 0.6302], ["C", "2a", 0.326, 0.4769, 0.5997], ["C", "2a", 0.3957, 0.3448, 0.7239], ["C", "2a", 0.4278, 0.1506, 0.6805], ["H", "2a", 0.1506, 0.7959, 0.7241], ["H", "2a", 0.1904, 0.9706, 0.0053], ["H", "2a", 0.1776, 0.2586, 0.7071], ["H", "2a", 0.2286, 0.7579, 0.5379], ["H", "2a", 0.2581, 0.9839, 0.2498], ["H", "2a", 0.2276, 0.4038, 0.5221], ["H", "2a", 0.278, 0.5251, 0.0879], ["H", "2a", 0.3403, 0.596, 0.8974], ["H", "2a", 0.3243, 0.0851, 0.6056], ["H", "2a", 0.3797, 0.7506, 0.7015], ["H", "2a", 0.4086, 0.4915, 0.5594], ["H", "2a", 0.4733, 0.0349, 0.1388], ["H", "2a", 0.48, 0.054, 0.7668], ["H", "2a", 0.5063, 0.1707, 0.6364], ["O", "2a", 0.0289, 0.0838, 0.5281], ["O", "2a", 0.0733, 0.0118, 0.3549], ["O", "2a", 0.3116, 0.0267, 0.8759], ["O", "2a", 0.4143, 0.2624, 0.0141], ["O", "2a", 0.4641, 0.913, 0.177], ["N", "2a", 0.3374, 0.1973, 0.8999], ["Br", "2a", 0.0993, 0.5059, 0.2432]], "relaxed_in": "r²SCAN+rVV10", "starting_structure": "a measured one from the Crystallography Open Database"}, "ground_state": {"method": "r²SCAN+rVV10", "program": "dft", "energy_above_hull_meV_per_atom": 320, "magnetic_order": "none"}, "notes_on_the_results": {"notes": ["Without the coupling, neither edge is a threefold level that lies clear of the other bands, so no split-off energy is given.", "Spins at the valence edge: the band's two branches lie within 1 meV of each other. Near the zone-boundary point k = (0.5, 0, 0) they have no splitting that is linear in k, or one with a coefficient under 0.05 eV Å. The fit gives about 0.010, which is too small to be resolved here.", "Spins at the conduction edge: the band's two branches lie within 1 meV of each other. Near Γ they have no splitting that is linear in k, or one with a coefficient under 0.05 eV Å.", "The remaining notes are on the crystal's structure and ground state.", "In our tests on crystals of molecules, so narrow a gap in r²SCAN+rVV10 was typically 25 to 40% narrower than HSE06's, which may itself be too narrow."]}, "run_times": {"this_property": ["r²SCAN single point, 2 runs (70 atoms): 9 s (18 k-points) and 46 s (60 k-points) on 16 vCPUs.", "r²SCAN single point with band energies, 2 runs (70 atoms, 18 k-points): 30 s (bands at 57 k-points) and 40 s (bands at 23 k-points) on 16 vCPUs.", "r²SCAN+SOC single point with band energies (70 atoms, 18 k-points, with a search for the band edges over many further k-points): 3.9 min on 16 vCPUs (Intel Xeon).", "Together these used 95 vCPU-minutes."]}}